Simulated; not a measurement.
{"formula": "Na2CaIrCl8", "space_group": "P2/m", "property": "refractive index and optical absorption", "method": {"name": "r²SCAN+rVV10 by independent particles, moved to HSE06's gap, without excitons, local fields, phonons or spin–orbit coupling", "program": "The DFT code (and the DFT code for the ground state's spin–orbit coupling)", "known_error": "We have no test on magnets, and in our tests on 54 other crystals with direct gaps over 1.2 eV, it missed the refractive index measured below the gap by 3% on average."}, "notes": ["Spin–orbit coupling, which is left out, may change the gap and this spectrum.", "The onsets share the error of HSE06's gap. In our one test on a magnet of a 4d or 5d metal HSE06's gap was about 2 eV wider than the measured one, and in 44 magnetic insulators of 3d metals it missed by 0.7 eV on average.", "The remaining notes are on the crystal's structure and ground state.", "The ground state's two gaps alone don't show whether spin–orbit coupling has inverted the bands.", "Without a U, the gap in r²SCAN+rVV10 of a compound with moments on an open d shell can be several times too narrow.", "The magnetic orders were compared without spin–orbit coupling, which is strong on Ir, and can change which is lowest.", "r²SCAN+rVV10 can choose the wrong magnetic order, or give one to a crystal that really has none."], "caution": "Some of these results are doubtful; see the notes after them.", "structure": {"cell": {"a": 5.931, "b": 7.94, "c": 6.291, "beta": 90.79}, "sites": [["Na", "2i", 0, 0.2515, 0], ["Ca", "1g", 0.5, 0, 0.5], ["Ir", "1h", 0.5, 0.5, 0.5], ["Cl", "2m", 0.232, 0, 0.1696], ["Cl", "2n", 0.2859, 0.5, 0.1899], ["Cl", "4o", 0.2693, 0.2895, 0.6406]], "relaxed_in": "r²SCAN+rVV10", "starting_structure": "a calculated one from the Alexandria database"}, "values": {"refractive_index_at_long_wavelengths": 1.98, "electronic_permittivity": 3.91, "refractive_index_at_589_nm": 1.5, "refractive_index_at_589_nm_by_polarisation": {"at 21° from a": 1.11, "at 22° from c": 1.39, "along b": 2.0}, "birefringence_at_long_wavelengths": 0.172, "birefringence_at_589_nm": 0.893, "abbe_number": null, "onset_of_direct_absorption_at_1_per_μm_eV": 1.59, "onset_above_band_gap_eV": 0.28, "onset_of_direct_absorption_at_10_per_μm_eV": 1.8, "direct_absorption_at_589_nm_per_μm": 10, "efficiency_of_an_ideal_solar_cell_0.5_μm_thick_by_direct_absorption_percent": 24.8}, "ground_state": {"method": "r²SCAN+rVV10", "program": "The DFT code, and the DFT code for spin–orbit coupling, in r²SCAN's locally collinear form", "energy_above_hull_meV_per_atom": 72, "magnetic_order": "antiferromagnetic"}, "notes_on_the_results": {"notes": ["Every transition is moved up by 1.04 eV, which makes the least direct gap 1.32 eV, as in HSE06. That is also its band gap, to within 0.02 eV.", "The transition across r²SCAN+rVV10's least direct gap is forbidden or nearly so: its Kane energy 2|p|²/m is under 0.01 eV. No transition at that point up to 3.0 eV higher has a mean Kane energy of 1 eV.", "Some polarisation reaches 1 per μm at 1.57 eV, and at 1.80 eV all of them do, a spread of 0.23 eV. The first polarisation lies at 18° from c and the last along b, 90° apart.", "Up to 8 eV, the mean ε₂, smoothed by 0.1 eV, has peaks of 2.6 at 1.9 eV, 1.5 at 2.4 eV, 2.4 at 5.8 eV and 6.8 at 7.2 eV.", "Light of 589 nm lies above the direct gap, so the index there is the real part of a complex one, which we haven't tested and which can change fast with the wavelength. The mean index doesn't rise from 656 nm to 486, where it is 2.09 and 1.82, so it has no Abbe number.", "The mean indices, the absorption, its onsets and the efficiency are from n and k averaged over the three principal polarisations, whose permittivities are the eigenvalues of the complex tensor. The electronic permittivity is the mean of those eigenvalues in the static limit, and so needn't be the mean index squared. At 589 nm the three polarisations have indices of 1.12, 1.38 and 2.00, and coefficients 4πk/λ of 11, 19 and 1.6 per μm. The onsets that are given for single polarisations are for linear ones, which needn't be these. Where the polarisations differ much, a real film or powder can be far from their mean, depending on its grains' size and orientation.", "Sunlight (AM1.5G) offers 35.8 mA/cm² above the band gap of 1.30 eV, of which a film 500 nm thick on a mirror, with no reflection at its front, absorbs 26.9. With only the radiative loss of a perfect absorber with that gap, a film's efficiency would be 24.8%. That is as uncertain as the absorption near the edge.", "The shift exceeds the gap that it corrects, so the strength of the absorption near the edge is uncertain. Where that absorption is strong, the index is uncertain too, even at long wavelengths. In a magnet one shift for all transitions is crude, and those within an ion's own shell, which colour many such crystals, are missing. If p, d or f levels of Ir form a band edge, spin–orbit coupling mixes them, which can brighten a weak or forbidden transition, though not one that parity forbids, and can shrink the spread between polarisations.", "The remaining notes are on the crystal's structure and ground state.", "Spin–orbit coupling takes the ground state's largest spin moment from 0.49 to 0.05 μB.", "The two runs' gaps are 0.50 eV with the coupling and 0.24 eV without it. The gap with the coupling is given as it stands, so its difference from the ground state's own gap includes the change of PAW data. The spins' common axis was held where it started, and another may be lower in energy.", "With spin–orbit coupling, Ir's spin density can point many ways within each atom, and r²SCAN has no unique form for that. The run with it takes the locally collinear form, which follows the spin's direction at each point. The gap and Ir's spin can depend strongly on that choice, and on the code. The projected form, which is the DFT code's default and takes only the spin along one axis, tends to give narrower gaps, and the multicollinear form wider ones. None is known to be the most accurate."]}, "run_times": {"this_property": ["HSE06 single point with band energies (24 atoms, 16 k-points, bands at 4 k-points, spin-polarised): 61 s on 32 vCPUs (Intel Xeon).", "r²SCAN+rVV10 single point with independent-particle optics (24 atoms, 168 k-points, 84-point k-mesh for the optics, 229 bands, k·p interpolation between the k-points, spin-polarised): 2.6 min on 16 vCPUs (Intel Xeon).", "r²SCAN+rVV10 single point with independent-particle optics (24 atoms, 168 k-points, 1 k-point for the optics, 50 empty bands, spin-polarised): 81 s on 16 vCPUs (Intel Xeon).", "Together these used 97 vCPU-minutes."]}}